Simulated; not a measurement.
{"property": "core-level binding energies and their shifts (XPS)", "surface": "bare RuAl(110)", "species": "SiMeCl3 (trichloro(methyl)silane), after a reaction on the surface. It is split into CH3Si (bonded to the surface's Al and Ru) and 3 × Cl (bonded to the surface's Al and Ru). Within the adsorbate 3 Si–Cl bonds opened.", "structure_from": "r²SCAN+rVV10 in our DFT code relaxed it, after a search with a learned potential. That search was for the whole adsorbate and met this product on the way, so other products may lie lower, and the barrier to it wasn't calculated. In that functional it lies at -3.65 eV from the clean slab and the free adsorbate.", "series": ["Core levels of the products of the adsorption of the methylchlorosilanes on bare RuAl(110), changing the number of Cl", "Core levels of the products of the adsorption of SiMeCl3 on bare silicides and aluminides, changing the compound"], "slab": "The slab was cut from the bulk crystal, with 4 atomic layers. The lowest 2 are held at the bulk's places. Here its cell has 32 Ru, 32 Al, Si, C, 3 H and 3 Cl in all, on 1.00 nm², which makes 1.00 of the added species per nm².", "definition": "A binding energy is the energy that takes one electron out of that atom's core shell, with the other electrons relaxed and the nuclei held, as in the main line of an X-ray photoelectron spectrum (XPS). It counts from the Fermi level. For a shift from a gas, the clean face's work function is added. A shift is this line less the other, so that a positive one is a higher binding energy. Its initial-state part is the change in the depth of the shell's Kohn–Sham level without a hole, and its final-state part is the rest, which is negative where the hole is better screened. Satellites, multiplets and vibrations are left out.", "method": "Plane-wave PAW DFT in VASP 6.6.1, in r²SCAN, RPBE and PBEsol, all on that one structure, with a cutoff of 450 eV, real-space projectors, Gaussian smearing of 0.15 eV, a Γ-centred 3×3 mesh, and the Coulomb kernel cut off across the vacuum. The PAW files are Ru, Al_GW, Si_GW, C, H and Cl_GW. Each energy is the difference of two self-consistent total energies, with and without the hole (ΔSCF). The hole is spherical and has no spin, and the rest of the core is frozen. The runs have no spin. The electron goes to the Fermi level. Our own classical correction, for a charge and its mirror image with the calculated dipole, takes out the repulsion of the hole's periodic images. Charges are Bader's, from critic2, and count the hole's own. They're only a rough guide to a shift, since a hole makes its atom's basin swell, and the border between two atoms of one element moves easily. So a species' gain of Bader electrons overstates what the hole draws from the slab, most of all where its atom is bonded to the surface. A bond here is a distance within about 0.4 Å of the sum of two covalent radii. For H that is 0.3 Å, so a line's fragment may be named without an H that bridges to the surface.", "scale": "The calculation gives only differences, so each functional is made to match one measured line of each element, which no shift depends on: Si 2p3/2 at 107.1 eV in SiH4 gas (our estimate from the 107.3 eV that Ozaki et al., 2016 give for Si 2p, which we take for the doublet's centre); Cl 2p3/2 at 207.39 eV in HCl gas (as given by Beach, 1985); C 1s at 290.84 eV in CH4 gas (as given by Wang and Chong, 2025); Ru 3d5/2 at 280 eV from the Fermi level in ruthenium (as given by the X-Ray Data Booklet); Al 2p3/2 at 72.7 eV from the Fermi level in aluminium (as given by Preobrajenski et al., 2021).", "known_errors": "Our lab check was on faces of metals, clean and with atoms or small molecules. r²SCAN missed 19 measured shifts of the substrate's own top atoms by 0.07 eV on average, or 20% of their mean size (RPBE by 0.06 eV and PBEsol by 0.06 eV), and by 0.1 at most, and had the right sign in 15 of the 15 of 0.2 eV or more. It missed 34 binding energies by 0.20 eV on average, or 0.05% (RPBE by 0.26 eV and PBEsol by 0.27 eV), and by 0.7 at most. In a change of those from one species or surface to another it missed by 0.29 eV, or 23% of the changes' mean size. That met our own marks. It had no case like this one, with such a species on this sort of substrate, so these values' errors may be larger. The scale of Ru and Al is set in a metallic crystal, and carries over to other materials less well. On such scales r²SCAN's binding energies of gases were off from measurements by -0.1 to +0.1 eV for Sn, -1.2 to -0.3 eV for Ti, -1.1 to -0.3 eV for Cr, +0.3 to +0.4 eV for Fe and +0.2 to +0.9 eV for Co (at most 0.3%), and no other element was tested. A distance between such a line and another element's has that error too, and shifts between like compounds should be surer. On the molecules by which we chose the PAW files, r²SCAN's shifts differed on average from those of all-electron PySCF, whose whole core relaxes, by 0.18 eV for Si (7%; 6 molecules; 0.11 eV in the final-state part alone), 0.09 eV for Cl (3%; 7 molecules; 0.03 eV in the final-state part alone), 0.05 eV for C (1%; 10 molecules; 0.03 eV in the final-state part alone), 0.34 eV for Ru (5%; 3 molecules; 0.07 eV in the final-state part alone) and 0.15 eV for Al (6%; 6 molecules; 0.09 eV in the final-state part alone). In tests on Al, Cu or Ru, a line moved by 0.02 eV on average and 0.07 at most with the holes twice as far apart, at the same coverage (6 holes, in PBEsol); by 0.01 eV on average and 0.02 at most with a finer k-mesh (6 holes, in PBEsol); by 0.04 eV on average and 0.14 at most with a cutoff of 600 eV and exact projectors (6 holes, in r²SCAN). At the top of a tall species the holes' distance moved one by 0.11 eV. No thicker slab of a metal was tested. No shift of a surface species from a free molecule was checked against measurements, and such a one also has the error of the face's vacuum level. The lines are for this coverage, and include the field of the species in the other cells. In three PBEsol tests outside metals, a quarter of the coverage moved a line by 0.14 to 0.37 eV, or 14 to 27% of the species' change to the vacuum level. A line also depends on its structure: bonds 0.02 Å shorter moved one molecule's Hf 4f by 0.22 eV.", "substrate": {"about": "Its own lines are of a hole in a supercell of 128 atoms of the bulk crystal, at the slab's calculated lattice. The scales' crystals have lattices of their own, so even a pure metal's line can differ a little from the one that sets its scale.", "binding_energy_eV": {"Ru 3d5/2": {"r²SCAN": 278.67, "RPBE": 278.71, "PBEsol": 278.68}, "Al 2p3/2": {"r²SCAN": 71.62, "RPBE": 71.71, "PBEsol": 71.67}}, "clean_face's_work_function_eV": {"r²SCAN": 4.75, "RPBE": 4.58, "PBEsol": 4.8}, "work_function_with_the_species_in_r²SCAN_eV": 4.35}, "lines": [{"line": "Si 2p3/2", "atom": "Si1", "which_is": "Si in CH3Si, bonded to C, and to 2 Ru and Al of the surface", "atoms_like_it_with_itself": 1, "bond_lengths_ang": {"C": [1.86], "surface Ru": [2.26, 2.26], "surface Al": [2.65]}, "height_over_the_clean_face's_outermost_heavy_atom_ang": 1.8, "binding_energy_eV": {"r²SCAN": 99.4, "RPBE": 99.47, "PBEsol": 99.6}, "shifts": [{"from": "free SiMeCl3's Si bonded to C and 3 Cl", "eV": {"r²SCAN": -5.01, "RPBE": -4.87, "PBEsol": -4.61}, "initial-state_part_in_r²SCAN_eV": -1.62, "final-state_part_in_r²SCAN_eV": -3.39}], "in_r²SCAN": {"bader_charge_without_and_with_the_hole_e": [1.33, 0.16], "species'_gain_of_bader_electrons_with_the_hole": 1.82, "correction_for_the_hole's_images_already_included_eV": 0.0}}, {"line": "Cl 2p3/2", "atom": "Cl2", "which_is": "Cl, bonded to Al and 2 Ru of the surface", "atoms_like_it_with_itself": 3, "bond_lengths_ang": {"surface Al": [2.42], "surface Ru": [2.49, 2.5]}, "height_over_the_clean_face's_outermost_heavy_atom_ang": 2.0, "binding_energy_eV": {"r²SCAN": 198.89, "RPBE": 198.93, "PBEsol": 199.0}, "shifts": [{"from": "free SiMeCl3's Cl bonded to Si", "eV": {"r²SCAN": -2.65, "RPBE": -2.67, "PBEsol": -2.47}, "initial-state_part_in_r²SCAN_eV": 0.64, "final-state_part_in_r²SCAN_eV": -3.29}], "in_r²SCAN": {"bader_charge_without_and_with_the_hole_e": [-0.64, -0.12], "species'_gain_of_bader_electrons_with_the_hole": 0.58, "correction_for_the_hole's_images_already_included_eV": -0.01}}, {"line": "C 1s", "atom": "C3", "which_is": "C in CH3Si, bonded to 3 H and Si", "atoms_like_it_with_itself": 1, "bond_lengths_ang": {"H": [1.09, 1.09, 1.09], "Si": [1.86]}, "height_over_the_clean_face's_outermost_heavy_atom_ang": 3.7, "binding_energy_eV": {"r²SCAN": 284.29, "RPBE": 284.34, "PBEsol": 284.36}, "shifts": [{"from": "free SiMeCl3's C bonded to 3 H and Si", "eV": {"r²SCAN": -1.86, "RPBE": -1.91, "PBEsol": -1.77}, "initial-state_part_in_r²SCAN_eV": 0.3, "final-state_part_in_r²SCAN_eV": -2.16}], "in_r²SCAN": {"bader_charge_without_and_with_the_hole_e": [-0.74, -1.4], "species'_gain_of_bader_electrons_with_the_hole": 0.96, "correction_for_the_hole's_images_already_included_eV": -0.13}}, {"line": "Ru 3d5/2", "atom": "Ru4", "which_is": "surface Ru bonded to 6 Al and 4 Ru, and to Si and Cl of the species", "atoms_like_it_with_itself": 2, "bond_lengths_ang": {"Al": [2.58, 2.59, 2.6, 2.68, 2.7, 2.74], "Ru": [2.82, 3.06, 3.12, 3.14], "species Si": [2.26], "species Cl": [2.5]}, "height_over_the_clean_face's_outermost_heavy_atom_ang": 0.2, "binding_energy_eV": {"r²SCAN": 279.11, "RPBE": 279.13, "PBEsol": 279.1}, "shifts": [{"from": "the substrate's own line", "eV": {"r²SCAN": 0.45, "RPBE": 0.42, "PBEsol": 0.41}, "initial-state_part_in_r²SCAN_eV": 0.42, "final-state_part_in_r²SCAN_eV": 0.03}], "in_r²SCAN": {"bader_charge_without_and_with_the_hole_e": [-1.66, -1.51], "correction_for_the_hole's_images_already_included_eV": 0.0}}, {"line": "Al 2p3/2", "atom": "Al5", "which_is": "surface Al bonded to 6 Ru and 4 Al, and to Si of the species", "atoms_like_it_with_itself": 1, "bond_lengths_ang": {"Ru": [2.53, 2.53, 2.56, 2.56, 2.6, 2.6], "Al": [2.9, 2.96, 2.98, 2.98], "species Si": [2.65]}, "height_over_the_clean_face's_outermost_heavy_atom_ang": -0.1, "binding_energy_eV": {"r²SCAN": 71.94, "RPBE": 72.03, "PBEsol": 72.01}, "shifts": [{"from": "the substrate's own line", "eV": {"r²SCAN": 0.32, "RPBE": 0.32, "PBEsol": 0.34}, "initial-state_part_in_r²SCAN_eV": 0.46, "final-state_part_in_r²SCAN_eV": -0.14}], "in_r²SCAN": {"bader_charge_without_and_with_the_hole_e": [1.86, 0.37], "correction_for_the_hole's_images_already_included_eV": 0.0}}, {"line": "Ru 3d5/2", "atom": "Ru6", "which_is": "surface Ru bonded to 6 Al and 4 Ru, and to Cl of the species", "atoms_like_it_with_itself": 4, "bond_lengths_ang": {"Al": [2.51, 2.54, 2.58, 2.59, 2.61, 2.66], "Ru": [2.82, 2.97, 3.0, 3.14], "species Cl": [2.49]}, "height_over_the_clean_face's_outermost_heavy_atom_ang": 0.0, "binding_energy_eV": {"r²SCAN": 278.58, "RPBE": 278.62, "PBEsol": 278.6}, "shifts": [{"from": "the substrate's own line", "eV": {"r²SCAN": -0.09, "RPBE": -0.09, "PBEsol": -0.08}, "initial-state_part_in_r²SCAN_eV": 0.01, "final-state_part_in_r²SCAN_eV": -0.1}], "in_r²SCAN": {"bader_charge_without_and_with_the_hole_e": [-1.59, -1.46], "range_of_the_like_atoms'_initial-state_shifts_from_this_one_eV": [-0.01, 0.09], "correction_for_the_hole's_images_already_included_eV": 0.0}}, {"line": "Al 2p3/2", "atom": "Al7", "which_is": "surface Al bonded to 6 Ru and 3 Al, and to Cl of the species", "atoms_like_it_with_itself": 3, "bond_lengths_ang": {"Ru": [2.51, 2.55, 2.55, 2.57, 2.66, 2.68], "Al": [2.9, 2.98, 2.98], "species Cl": [2.42]}, "height_over_the_clean_face's_outermost_heavy_atom_ang": 0.0, "binding_energy_eV": {"r²SCAN": 72.24, "RPBE": 72.31, "PBEsol": 72.28}, "shifts": [{"from": "the substrate's own line", "eV": {"r²SCAN": 0.63, "RPBE": 0.6, "PBEsol": 0.61}, "initial-state_part_in_r²SCAN_eV": 0.76, "final-state_part_in_r²SCAN_eV": -0.13}], "in_r²SCAN": {"bader_charge_without_and_with_the_hole_e": [1.88, 0.56], "range_of_the_like_atoms'_initial-state_shifts_from_this_one_eV": [0.0, 0.29], "correction_for_the_hole's_images_already_included_eV": 0.0}}], "agreement_of_the_functionals": {"shifts_whose_sign_they_agree_on": 6, "shifts_whose_sign_they_disagree_on": 0, "other_shifts_within_0.1_eV_of_zero_in_one_or_more": 1, "their_mean_span": "0.12 eV, or 7% of the shifts' mean size"}, "clean_face's_top_atoms'_binding_energies_in_r²SCAN_eV": ["Ru bonded to 6 Al and 4 Ru, 0.0 Å deep: 278.53", "Al bonded to 6 Ru and 4 Al, 0.0 Å deep: 71.71", "Al bonded to 8 Ru and 6 Al, 2.1 Å deep: 71.68", "Ru bonded to 8 Al and 6 Ru, 2.1 Å deep: 278.81"], "structure": {"about": "In Å, with z along the outward normal. The atoms with lines are numbered, and the rest of the species and the slab's nearest atoms follow.", "cell_ang": [[11.907, 0.0, 0.0], [-5.954, 8.42, 0.0], [0.0, 0.0, 21.0]], "atoms": ["Si1 0.00 0.00 0.00", "Cl2 3.11 1.04 0.16", "C3 -0.01 0.13 1.85", "Ru4 1.57 0.17 -1.61", "Al5 0.00 -1.89 -1.85", "Ru6 4.39 0.19 -1.80", "Al7 -2.97 2.44 -1.81", "H -0.11 1.19 2.13", "H 0.92 -0.25 2.27", "H -0.85 -0.42 2.27", "Cl 0.00 3.64 0.11", "Cl -3.10 1.04 0.16", "Ru -1.57 0.16 -1.61", "Al 0.00 2.21 -1.83", "Al 2.97 2.44 -1.81", "Ru -4.38 0.18 -1.81", "Ru -1.44 4.47 -1.76", "Ru 1.43 4.47 -1.77", "Ru -4.51 4.41 -1.84", "Al 5.95 -1.77 -1.86", "Ru -1.48 -1.88 -3.90", "Ru 1.48 -1.87 -3.90", "Al 2.99 0.21 -3.91", "Ru -1.48 2.31 -3.87", "Ru -1.43 -4.01 -1.84", "Ru -4.46 2.32 -3.90", "Al 2.98 -1.98 -1.85", "Al 5.97 2.24 -1.83", "Al 5.96 0.21 -3.89", "Al 0.00 0.21 -3.86", "Al -2.97 4.43 -3.91", "Al 0.01 -4.00 -3.94", "Ru 4.46 -1.89 -3.91", "Al 2.98 6.43 -1.85", "Ru 4.47 2.32 -3.90", "Al -2.98 0.21 -3.92"]}, "run_times": ["the ground state of a slab in VASP, in PBEsol and then RPBE and then r²SCAN (72 atoms): 1,406 s on 16 vCPUs (AMD EPYC).", "a core hole of a slab in VASP, in PBEsol and then RPBE and then r²SCAN, 7 runs (72 atoms): 637 to 1,306 s each on 16 vCPUs (AMD EPYC)."]}